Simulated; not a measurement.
{"formula": "Zn4Ga2Al", "space_group": "R-3m", "property": "Bader charges", "method": {"name": "r²SCAN, with Bader's analysis of the density", "program": "our DFT code", "known_error": "In our tests on over 100 crystals, our DFT code's and VASP's mean charges of an element differed by 0.01 e in the median, and by about 0.3 e at most, in perchlorates, where our DFT code's match a calculation with all the electrons."}, "notes": ["Sites are numbered by element in the order of the structure's list, and are given only where an element's atoms differ by 0.05 e or more.", "A Bader charge is not an oxidation state: in a salt it's usually smaller, and in an alloy it also counts how the atoms share the space.", "Our own script averages the atoms' charges, and gives any maximum of the density on a bond between two like atoms of a non-metal or metalloid to those atoms.", "Electrons between the atoms, as in an electride, count as an atom's unless the density has a maximum there."], "structure": {"cell": {"a": 2.799, "c": 49.21}, "sites": [["Zn", "6c", 0, 0, 0.1447], ["Zn", "6c", 0, 0, 0.2879], ["Ga", "6c", 0, 0, 0.2351], ["Al", "3a", 0, 0, 0]], "relaxed_in": "r²SCAN", "starting_structure": "a calculated one from the Alexandria database"}, "values": {"mean_charges_e": {"Zn": -0.08, "Ga": -0.02, "Al": 0.37}, "charges_of_unlike_sites_e": {"Zn1": 0.0, "Zn2": -0.17}, "mean_basin_volumes_Å3": {"Zn": 15.7, "Ga": 17.2, "Al": 14.1}}, "ground_state": {"method": "r²SCAN", "program": "our DFT code", "energy_above_hull_meV_per_atom": 90, "magnetic_order": "none"}, "run_times": {"this_property": ["Our DFT code, r²SCAN single point with Bader charges (7 atoms, 784 k-points): 22 s on 4 vCPUs (Intel Xeon)."]}}